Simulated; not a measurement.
{"formula": "C4H6FeO6", "space_group": "P2_12_12_1", "property": "effective masses", "method": {"name": "r²SCAN+U+rVV10 without spin–orbit coupling or phonons, as the bare bands' conductivity masses, averaged over each edge's carriers at 300 K", "program": "The DFT code and BoltzTraP2 26.3.1"}, "notes": ["A carrier's mass is the harmonic mean over directions.", "The distance to the next band is the least at one k-point, among the states within 0.1 eV of the edge.", "The moments are held in their order, which a real crystal may have lost at 300 K. Another order, even of nearly the same energy, can halve or double a heavy mass.", "Values are capped at 50 mₑ. A heavier mass is only rough, and the interpolation's noise can make it far too light.", "These masses can depend strongly on the U, and with the same U two codes differed by a quarter in one of our tests. Real carriers in such a crystal may hop as small polarons, which are left out.", "Coordinates of k are in the reciprocal axes of the conventional cell.", "The remaining notes are on the crystal's structure and ground state.", "In our tests on oxides, the gap in r²SCAN with a U missed measured ones by 0.5 eV on average, and was about as often too wide as too narrow.", "r²SCAN+U+rVV10 can choose the wrong magnetic order, or give one to a crystal that really has none."], "caution": "Some of these results are doubtful; see the notes after them.", "values": {"electron_mass_mₑ": 17, "electron_masses_by_direction_mₑ": {"along b": 6.2, "along a": "over 50", "along c": "over 50"}, "electron_density_of_states_mass_mₑ": 12, "effective_density_of_conduction_states_at_300_K_per_cm3": 9.9e+20, "conduction_bottom_at": "zone-boundary point k = (0.5, 0, 0.5)", "distance_to_the_next_conduction_band_of_its_spin_eV": 0.0, "hole_mass_mₑ": "over 50", "hole_masses_by_direction_mₑ": {"along b": 48, "along a": "over 50", "along c": "over 50"}, "hole_density_of_states_mass_mₑ": 24, "effective_density_of_valence_states_at_300_K_per_cm3": 2.9e+21, "valence_top_at": "zone-boundary point k = (0.5, 0, 0)", "distance_to_the_next_valence_band_of_its_spin_eV": 0.0}, "structure": {"cell": {"a": 7.857, "b": 8.96, "c": 8.769}, "sites": [["Fe", "4a", 0.0988, 0.0741, 0.3878], ["H", "4a", -0.0044, 0.3394, 0.5328], ["H", "4a", 0.0304, 0.36, 0.3578], ["H", "4a", 0.0965, 0.213, 0.769], ["H", "4a", 0.1309, 0.2425, 0.9653], ["H", "4a", 0.1486, 0.4967, 0.7351], ["H", "4a", 0.2325, 0.5855, 0.9572], ["C", "4a", 0.0895, 0.4446, 0.8351], ["C", "4a", 0.1017, 0.9446, 0.693], ["C", "4a", 0.1525, 0.7228, 0.3189], ["C", "4a", 0.1585, 0.2865, 0.8515], ["O", "4a", 0.077, 0.3147, 0.451], ["O", "4a", 0.0783, 0.8466, 0.3265], ["O", "4a", 0.0783, 0.604, 0.279], ["O", "4a", 0.1241, 0.5313, 0.9666], ["O", "4a", 0.1507, 0.885, 0.8172], ["O", "4a", 0.1996, 0.0044, 0.5988]], "relaxed_in": "r²SCAN+U+rVV10 (U = 2.5 eV on Fe)", "starting_structure": "a measured one from the Crystallography Open Database"}, "ground_state": {"method": "r²SCAN+U+rVV10", "program": "dft", "energy_above_hull_meV_per_atom": 116, "magnetic_order": "antiferromagnetic", "kind_of_order_is_decided_in_this_method": false}, "notes_on_the_results": {"notes": ["Electrons, whose edge lies at the zone-boundary point k = (0.5, 0, 0.5): 6.25 mₑ along b, 70 along a and 270 along c, with a harmonic mean of 16.9. Their density-of-states mass, with all bands and valleys, is 11.6 mₑ. At the edge's own wavevector, the next band of its spin lies 0.20 eV higher. Among the states within 0.1 eV of the edge, that vertical distance falls to zero.", "The valence band comes within 0.02 eV of its top at the zone-boundary point k = (0.5, 0, 0.5) too.", "Holes, whose edge lies at the zone-boundary point k = (0.5, 0, 0): 47.5 mₑ along b, 1200 along a and 1900 along c, with a harmonic mean of 130. Their band comes within 0.02 eV of that edge at the zone-boundary point k = (0.5, 0, 0.5), where the gap counts as direct. Their density-of-states mass, with all bands and valleys, is 23.8 mₑ. At the edge's own wavevector, the next band of its spin lies 0.04 eV lower. Among the states within 0.1 eV of the edge, that vertical distance falls to zero.", "A check of the slopes at some points suggests that the interpolation makes the electrons about 7% too light.", "The remaining notes are on the crystal's structure and ground state.", "The magnetic order is undecided, since the lowest states are too close to rank with confidence.", "The gap depends on the order: in r²SCAN+U+rVV10 and on the same k-points, another state, with a net moment of 4.0 μB per formula unit, has a gap that is 0.10 eV narrower."], "on_the_method": {"known_error": "We have no test on magnets or on bands as narrow as its electrons' and holes', whose masses depend strongly on the functional and the U, and whose real carriers often hop as small polarons."}}, "run_times": {"this_property": ["r²SCAN+U+rVV10 single point with band energies, 6 runs (68 atoms, 72 k-points, spin-polarised): from 76 s (bands at 2 k-points) to 10 min (bands at 320 k-points) on 16 vCPUs (AMD EPYC), summing to 31 min.", "BoltzTraP2, band interpolation and Boltzmann transport (68 atoms, 12 bands, 284 irreducible k-points): 3 s on 4 vCPUs (AMD EPYC).", "Together these used 8.2 vCPU-hours."]}}